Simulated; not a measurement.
{"material": "amorphous Ge₃₂As₇Se₆₁", "nominal_atomic_percent": {"As": 7.0, "Ge": 32.0, "Se": 61.0}, "how_its_cells_were_made": "A learned potential (a NEP) cooled 6 melts of about 100 atoms (starting temperature 1200 K) at 0.7 K/ps, under 0.3 GPa, and another, PET-MAD, annealed them. VASP, in r²SCAN+rVV10 without spin, then relaxed each glass's atoms and volume at 0 K. The melts were cooled under a load, which was chosen to bring six trial glasses near their measured densities. So fast a quench leaves more disorder than a real glass has, and the composition may really crystallise or unmix.", "cell": "Number 5 of 6. One cell's values scatter about the glass's.", "atoms_in_the_cell": {"As": 6, "Ge": 32, "Se": 61}, "structure": {"method": "A learned potential's quench, last relaxed in r²SCAN+rVV10 by our DFT code.", "cubic_cell_side_angstrom": 14.42, "positions_angstrom": {"As": [[3.43, 14.13, 10.69], [12.93, 12.39, 3.19], [10.24, 5.17, 13.4], [8.43, 3.51, 13.46], [2.58, 5.86, 1.64], [12.37, 10.23, 2.11]], "Ge": [[13.58, 5.22, 5.07], [14.33, 10.91, 6.37], [1.95, 6.03, 4.05], [10.92, 10.45, 5.51], [2.35, 11.2, 8.95], [5.3, 6.04, 12.36], [7.55, 6.6, 9.03], [4.64, 2.89, 13.53], [0.44, 2.98, 12.7], [6.05, 9.81, 9.3], [6.6, 0.2, 6.15], [11.09, 11.75, 13.34], [12.18, 0.96, 10.5], [9.79, 1.53, 7.63], [2.24, 1.01, 1.55], [6.56, 14.32, 2.48], [5.41, 2.27, 9.16], [5.39, 6.41, 4.15], [12.75, 0.41, 0.12], [13.87, 13.18, 9.13], [7.68, 8.66, 6.18], [13.84, 6.6, 12.75], [2.46, 4.76, 10.27], [3.62, 11.99, 0.15], [11.15, 8.21, 12.6], [4.82, 12.1, 11.27], [11.21, 3.66, 6.01], [4.5, 13.35, 3.44], [2.5, 8.48, 13.6], [7.92, 3.68, 4.14], [6.07, 4.35, 10.47], [9.0, 13.99, 0.62]], "Se": [[12.42, 9.8, 7.26], [8.01, 12.46, 2.15], [14.28, 1.61, 1.57], [7.14, 1.09, 0.53], [11.68, 4.41, 3.83], [3.76, 2.78, 1.54], [5.4, 5.82, 8.57], [1.89, 9.81, 7.1], [0.3, 10.94, 4.05], [5.68, 0.49, 10.86], [7.51, 8.46, 10.51], [9.04, 7.05, 7.23], [8.28, 14.14, 7.81], [5.71, 11.83, 13.45], [7.84, 1.08, 4.24], [5.7, 4.19, 4.88], [12.61, 5.09, 7.25], [9.76, 3.92, 0.97], [8.46, 4.88, 10.26], [9.12, 7.3, 13.48], [12.16, 6.68, 11.05], [3.3, 13.29, 8.39], [3.18, 4.84, 12.83], [2.56, 14.08, 14.04], [1.11, 3.9, 4.8], [11.03, 10.3, 11.47], [2.47, 0.09, 3.75], [0.07, 4.18, 10.61], [6.43, 4.68, 14.28], [14.32, 13.21, 6.83], [10.46, 2.41, 9.76], [12.25, 1.97, 12.74], [14.4, 1.01, 9.68], [11.11, 8.95, 3.7], [8.71, 10.77, 6.33], [1.91, 10.79, 13.49], [5.54, 9.15, 7.1], [0.41, 11.38, 10.32], [8.89, 3.6, 6.72], [1.32, 7.62, 11.71], [7.19, 7.99, 3.97], [11.23, 12.66, 4.8], [4.84, 1.51, 6.86], [12.86, 8.21, 14.22], [3.82, 9.86, 10.4], [4.8, 6.74, 1.89], [3.53, 7.04, 5.48], [10.96, 0.39, 1.72], [3.02, 2.47, 9.46], [6.7, 12.0, 9.79], [14.37, 7.32, 4.39], [4.82, 8.3, 13.34], [14.06, 4.78, 14.21], [11.57, 13.19, 9.83], [13.31, 12.68, 13.69], [1.51, 8.02, 1.28], [11.67, 1.34, 6.23], [10.32, 10.63, 0.84], [4.08, 11.27, 2.36], [9.42, 13.37, 12.81], [5.63, 12.55, 5.38]]}}, "density": {"method": "The volume that VASP's r²SCAN+rVV10 gave after the learned potential's quench.", "known_error": "It was about 4% under the measured density in 32 chalcogenide glasses and films.", "g_per_cm3": 4.2}, "thermal_conductivity": {"method": "Calculated by the harmonic theory of Allen and Feldman, in r²SCAN+rVV10 without spin, by our plane-wave PAW DFT code. That relaxed the cell's atoms again at its volume, to 0.003 eV/Å, and found its force constants by perturbation theory, at 300 eV and Γ. They were interpolated to 4×4×4 wavevectors, with the long-ranged forces of the Born charges. A mode's diffusivity sums its couplings to the others by the heat flux, and we gave that sum's delta function a Gaussian's standard deviation of 0.41 meV, which is four spacings of the lower half of the modes. The modes have Bose–Einstein statistics, and the structure is frozen at every temperature. Anharmonicity, the long free paths of sound waves, any electrons' heat and a film's interfaces are left out.", "known_error": "It usually reads low, and it failed its check on changes. For about 35 chalcogenide glasses and films at room temperature, it gave a median of about 0.75 of the measured value, and 0.6 to 1.15 for eight in ten. Most bulk selenides read about 0.7, as did Ge₂Sb₂Te₅, the best-measured film, while one laboratory's films and two Te-rich glasses mostly read high. It followed the changes among bulk Ge–Ga–Se glasses, but among like tellurides it did worse than assuming none. Other temperatures are unchecked, and many such glasses soften or crystallise below 600 K.", "at_300_k_w_per_m_k": 0.162, "along_x_y_and_z_at_300_k_w_per_m_k": [0.179, 0.17, 0.137], "by_temperature_w_per_m_k": {"100 K": 0.14, "150 K": 0.152, "200 K": 0.157, "250 K": 0.16, "300 K": 0.162, "400 K": 0.164, "500 K": 0.165, "600 K": 0.165}}, "dielectric_response": {"method": "Perturbation theory in r²SCAN+rVV10 by our DFT code, on one shifted k-point, with the ions' part from the harmonic modes at Γ. One soft mode can dominate that part in a cell.", "known_error": "These weren't checked against measurements, and defect levels in a quenched cell's gap can inflate them. In 99 chalcogenide cells the electronic constant was a median 6% above that of a method in VASP, and the static one 9%.", "electronic_dielectric_constant": 6.88, "static_dielectric_constant": 11.0, "mean_born_charges_e": {"As": 1.28, "Ge": 2.34, "Se": -1.35}}, "run_times": ["r²SCAN+rVV10 relaxation, perturbation theory with a field and Allen–Feldman sums in our DFT code (99 atoms): 1,212 s on 16 vCPUs (Intel Xeon)."]}